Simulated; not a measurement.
{"material": "Pt on AlGaAs₂(110)", "family": "semiconductors under one contact", "design": {"semiconductor": "AlGaAs2", "face": "(110)", "contact": "Pt"}, "name": "Pt on AlGaAs₂(110)", "semiconductor": "AlGaAs2", "semiconductor_face": "(110)", "contact": "Pt", "contact_structure": "fcc", "contact_space_group": "Fm-3m", "spin": "none, so any magnetic order is left out", "terminating_element": null, "segregated_element": null, "method": "Periodic cells of alternating semiconductor and contact, each with two interfaces and its own orientation of the contact, which takes the strain. The learned potential PET-MAD chose each cell's endings and arrangement. Our DFT code then relaxed all but the semiconductor's middle in r²SCAN (PAW, 480 eV). A barrier joins r²SCAN's Fermi level to the bulk's HSE06 band edges through the electrostatic potential in that middle, with spin–orbit coupling in the valence edge. It and the interface energy are means of the cell's two interfaces. The interface energy is against the bulk semiconductor and the strained contact, whose strain energy is the learned potential's, at the chemical potentials given, which are in the middle of any range that is left free, and against the pure element for any added atoms. That with no reservoir has each cell at the potentials that favour it least, of those that the two crystals allow with the difference between the two mixed elements held as given. A relaxation has settled once its forces are under 0.12 eV/Å and the next step promises under 0.03 eV, or once they are under 0.35 eV/Å and two steps have gained under 0.03 eV.", "check_against_measurements": {"summary": "The calculated electron barriers were compared with 84 published values, for cleanly laid metals and a few silicides on 16 semiconductors, and their difference between two semiconductors under one contact was 0.42 eV off (root mean square), or 0.38 eV without two partly finished cases. Diamond, SiC, GaN and ZnO were then set aside, as their barriers had been 0.6 to 1.2 eV off in separate checks of changing the contact, and on the other eleven it was 0.30 eV off, against 0.58 eV for predicting none, with barriers that were 0.16 eV too low on average, and nearly 0.4 eV on ZnS, ZnTe and CdTe. The difference between two contacts on one III–V crystal was worse than predicting none, and so was that between two nitrides or other such compounds on Si or Ge. On Ge, counting a later comparison, six of the seven contacts that were calculated under 0.35 eV measure 0.49 to 0.60. The ordered alloys, InAs, GaSb, AlSb, AlP, BP, BAs, BeTe, CdSe, the polar faces of CdS, compound contacts on any of these but Si and Ge, hole barriers, interface energies and the effect of changing the face are unchecked.", "properties": {"electron barrier": {"bar": "missed, with an error in a change of 0.42 eV, against a bar of 0.40 and 1.50 for predicting no change, once two partly finished cases are counted", "least_change_taken_as_resolved": "0.45 eV"}}, "failed": {"a barrier's change between two contacts on one III–V crystal": "an error in a change of 0.22 eV, against a bar of 0.40 and 0.17 for predicting no change", "a barrier's change between two nitrides or other such compounds on Si or Ge": "an error in a change of 0.36 eV, against a bar of 0.40 and 0.26 for predicting no change"}}, "notes": ["arsenic's chemical potential is against its layers as r²SCAN relaxed them, which lie much further apart than in grey arsenic", "every interface is clean and at 0 K; the search lets the outer 3 to 4 Å of each crystal mix, which for a reactive metal can take up most or all of the contact, as that may be only 11 Å thick", "the search is short and can miss the lowest arrangement, and the barriers have no image lowering or band bending", "the k-mesh is shifted to leave out the zone's centre, so states at a band's very edge aren't sampled; a negative barrier means that the Fermi level lies in the band, and its size is rough", "VASP supplied the band edges' small steps from the k-mesh to the true extrema, and the spin–orbit shift", "the two mixed elements' chemical potentials differ as the energies of formation of AlAs and GaAs do, or as nearly as the contact allows", "AlGaAs₂ is an ordered crystal, which stands for the alloy with equal parts", "a parent compound's calculated gap is 0.2 to 0.4 eV too narrow, so this crystal's is probably narrower than the real alloy's"], "caution": "Some of these results are doubtful; see the notes after them.", "electron_barrier_eV": 1.04, "hole_barrier_eV": 0.7, "hse06_band_gap_eV": 1.74, "interface_energy_J_per_m2": null, "interface_energy_with_no_reservoir_J_per_m2": null, "values_are": "means over the cells", "cells_without_a_result": 0, "barrier_standard_error_eV": 0.08, "barrier_standard_error_is": "from the 0.14 eV by which such a contact's cells usually scatter", "chemical_potentials_against_the_elements_eV": {"Al": -0.79, "Ga": -0.45, "As": -0.45, "Pt": 0.0}, "cells": [{"contact_face": "(111)", "contact_strains_percent": [-0.9, -6.9], "area_angstrom2": 68.3, "formula": "Al24As39Ga19Pt60", "electron_barrier_eV": 1.04, "hole_barrier_eV": 0.7, "interface_energy_J_per_m2": null, "rough_electron_barriers_at_the_semiconductors_upper_and_lower_faces_from_the_field_in_its_middle_eV": [1.13, 0.95], "depth_of_the_deepest_atom_whose_bonding_differs_from_the_bulks_angstrom": 3.9, "k_mesh": [4, 4, 1], "largest_force_eV_per_angstrom": 0.065, "relaxation_settled": true, "thickest_mixed_layer_angstrom": 7.4, "contact_atoms": 60, "contact_atoms_over_3.6_angstrom_from_the_semiconductors": 3, "structure_from_the_learned_potential": {"lattice_angstrom": [[4.015, 5.667, 0.0], [-8.029, 5.667, 0.0], [-4.612, -0.186, 39.42]], "species": ["Al", "Ga", "Pt", "Pt", "Pt", "As", "Pt", "Pt", "Pt", "Pt", "Pt", "Pt", "Pt", "Al", "Pt", "Al", "Pt", "Al", "Pt", "As", "As", "Pt", "Pt", "Pt", "Pt", "As", "Pt", "Ga", "Pt", "Ga", "Pt", "As", "As", "Ga", "Pt", "Al", "Al", "Al", "As", "As", "As", "Ga", "As", "Ga", "As", "Ga", "As", "Al", "Al", "Al", "As", "As", "As", "Ga", "As", "Ga", "As", "Ga", "As", "Al", "Al", "Al", "As", "As", "As", "Ga", "As", "Ga", "As", "Ga", "As", "Al", "Al", "Al", "As", "As", "As", "Ga", "As", "Ga", "As", "Ga", "As", "As", "As", "As", "Al", "Al", "Al", "Pt", "Ga", "As", "Ga", "Pt", "Pt", "Ga", "Pt", "As", "Pt", "As", "Pt", "Pt", "As", "Al", "Pt", "As", "Pt", "Pt", "Pt", "Pt", "As", "Pt", "Pt", "Pt", "Pt", "Pt", "Al", "Al", "Al", "Al", "Pt", "Pt", "Pt", "Pt", "Pt", "Pt", "Pt", "Pt", "Pt", "Pt", "Pt", "Pt", "Pt", "Pt", "Pt", "Pt", "Pt", "Pt", "Pt", "Pt", "Pt", "Pt"], "cartesian_positions_angstrom": [[-6.029, 5.93, -16.956], [-0.113, 2.695, -16.65], [-3.543, 6.478, -16.913], [-2.149, 4.203, -16.534], [-5.657, 9.002, -16.295], [-0.043, 8.156, -16.197], [0.554, 5.741, -16.253], [-0.444, 0.137, -16.484], [-2.359, 8.936, -16.63], [-1.839, 1.842, -14.816], [-4.904, 4.855, -14.946], [-1.734, 6.397, -14.805], [-6.741, 7.126, -14.68], [-4.236, 7.411, -14.755], [-3.713, 9.729, -14.383], [2.095, 5.097, -14.22], [-0.048, 3.892, -14.234], [-2.68, 4.099, -14.018], [-0.19, 0.541, -12.63], [-0.797, 7.175, -12.731], [-6.085, 4.899, -12.779], [-3.789, 6.012, -12.693], [-5.398, 8.251, -12.172], [-2.524, 2.25, -12.197], [-1.335, 4.932, -11.882], [0.175, 2.934, -12.002], [1.538, 5.09, -11.541], [-3.824, 3.973, -11.005], [-2.682, 8.363, -11.766], [-4.244, 10.154, -10.691], [-5.818, 4.253, -9.567], [-5.457, 6.956, -10.023], [1.428, 7.029, -9.909], [-0.617, 5.766, -9.624], [-3.035, 6.298, -9.945], [-2.487, 7.966, -8.292], [-5.925, 8.448, -8.086], [-1.989, 2.821, -8.007], [0.044, 4.126, -7.958], [-4.015, 9.997, -8.094], [-3.766, 4.569, -8.201], [-4.015, 5.667, -6.022], [-2.007, 7.089, -6.022], [4.015, 5.667, -6.022], [-6.022, 7.089, -6.022], [0.0, 5.667, -6.022], [-2.007, 1.422, -6.022], [-2.007, 8.5, -4.015], [2.007, 2.833, -4.015], [-2.007, 2.833, -4.015], [-4.015, 4.245, -4.015], [-4.015, 9.911, -4.015], [0.0, 4.245, -4.015], [-4.015, 5.667, -2.007], [-2.007, 7.089, -2.007], [4.015, 5.667, -2.007], [-6.022, 7.089, -2.007], [0.0, 5.667, -2.007], [-2.007, 1.422, -2.007], [-2.007, 8.5, 0.0], [-6.022, 8.5, 0.0], [-2.007, 2.833, 0.0], [-4.015, 4.245, 0.0], [-4.015, 9.911, 0.0], [0.0, 4.245, 0.0], [-4.015, 5.667, 2.007], [-2.007, 7.089, 2.007], [4.015, 5.667, 2.007], [-6.022, 7.089, 2.007], [0.0, 5.667, 2.007], [-2.007, 1.422, 2.007], [-2.007, 8.5, 4.015], [-6.022, 8.5, 4.015], [-2.007, 2.833, 4.015], [-4.015, 4.245, 4.015], [-4.015, 9.911, 4.015], [0.0, 4.245, 4.015], [-4.015, 5.667, 6.022], [-2.007, 7.089, 6.022], [4.015, 5.667, 6.022], [-6.022, 7.089, 6.022], [0.0, 5.667, 6.022], [-2.007, 1.422, 6.022], [-4.022, 4.171, 7.972], [-3.941, 9.947, 8.243], [0.013, 4.349, 8.008], [-1.928, 2.903, 7.93], [-6.206, 8.345, 8.158], [-2.035, 8.387, 8.215], [-6.896, 6.216, 9.433], [-3.909, 5.906, 9.638], [-1.055, 1.534, 9.798], [-0.671, 5.502, 10.124], [-4.938, 8.205, 10.213], [-2.169, 7.452, 10.463], [-5.733, 6.098, 11.629], [-1.055, 3.338, 11.44], [1.321, 3.861, 11.382], [1.44, 6.364, 11.496], [-0.13, 8.333, 11.598], [-3.199, 4.929, 11.918], [-3.223, 9.776, 11.844], [3.436, 5.765, 13.021], [-1.133, 4.808, 13.587], [-5.538, 8.24, 13.102], [-4.061, 6.416, 13.658], [-1.739, 7.273, 13.33], [-2.916, 2.628, 13.777], [-0.122, 2.282, 14.011], [1.343, 4.856, 14.067], [-2.469, 9.539, 14.149], [-5.171, 5.407, 15.566], [-4.085, 10.939, 15.402], [-1.402, 3.947, 15.873], [-0.278, 6.534, 15.513], [-4.022, 8.129, 15.572], [1.504, 2.943, 15.775], [2.184, 7.02, 15.835], [-2.706, 6.096, 16.32], [-3.899, 3.367, 16.0], [-1.522, 5.281, 18.324], [-2.301, 2.725, 18.155], [0.996, 5.838, 17.891], [-3.43, 7.484, 18.28], [-4.138, 4.841, 18.211], [-0.875, 7.887, 17.969], [-5.193, 9.499, 17.82], [-5.927, 6.92, 17.741], [-2.637, 9.999, 17.687], [0.274, 3.276, 17.96], [-0.442, 0.706, 17.864], [-2.793, 5.865, 20.733], [-3.513, 3.316, 20.652], [-0.23, 6.41, 20.471], [-4.625, 7.912, 20.8], [-5.36, 5.332, 20.719], [-2.061, 8.441, 20.484], [1.61, 4.292, 20.307], [0.901, 1.704, 20.221], [-3.84, 10.432, 20.221], [-0.93, 3.779, 20.751], [2.337, 6.899, 20.393]]}, "structure_relaxed_in_r2scan": {"lattice_angstrom": [[4.015, 5.667, 0.0], [-8.029, 5.667, 0.0], [-4.695, -0.118, 39.375]], "species": ["Al", "Ga", "Pt", "Pt", "Pt", "As", "Pt", "Pt", "Pt", "Pt", "Pt", "Pt", "Pt", "Al", "Pt", "Al", "Pt", "Al", "Pt", "As", "As", "Pt", "Pt", "Pt", "Pt", "As", "Pt", "Ga", "Pt", "Ga", "Pt", "As", "As", "Ga", "Pt", "Al", "Al", "Al", "As", "As", "As", "Ga", "As", "Ga", "As", "Ga", "As", "Al", "Al", "Al", "As", "As", "As", "Ga", "As", "Ga", "As", "Ga", "As", "Al", "Al", "Al", "As", "As", "As", "Ga", "As", "Ga", "As", "Ga", "As", "Al", "Al", "Al", "As", "As", "As", "Ga", "As", "Ga", "As", "Ga", "As", "As", "As", "As", "Al", "Al", "Al", "Pt", "Ga", "As", "Ga", "Pt", "Pt", "Ga", "Pt", "As", "Pt", "As", "Pt", "Pt", "As", "Al", "Pt", "As", "Pt", "Pt", "Pt", "Pt", "As", "Pt", "Pt", "Pt", "Pt", "Pt", "Al", "Al", "Al", "Al", "Pt", "Pt", "Pt", "Pt", "Pt", "Pt", "Pt", "Pt", "Pt", "Pt", "Pt", "Pt", "Pt", "Pt", "Pt", "Pt", "Pt", "Pt", "Pt", "Pt", "Pt", "Pt"], "cartesian_positions_angstrom": [[-6.003, 5.866, -16.952], [-0.049, 2.686, -16.632], [-3.536, 6.457, -16.852], [-2.055, 4.211, -16.588], [-5.606, 9.007, -16.292], [0.082, 8.195, -16.311], [0.563, 5.769, -16.218], [-0.422, 0.138, -16.443], [-2.26, 8.876, -16.599], [-1.845, 1.9, -14.801], [-4.91, 4.864, -14.928], [-1.733, 6.392, -14.795], [-6.766, 7.192, -14.665], [-4.283, 7.408, -14.737], [-3.683, 9.696, -14.364], [2.112, 5.093, -14.292], [-0.065, 3.892, -14.087], [-2.647, 4.147, -14.036], [-0.199, 0.544, -12.656], [-0.812, 7.074, -12.698], [-6.089, 4.948, -12.764], [-3.771, 6.024, -12.707], [-5.386, 8.25, -12.112], [-2.58, 2.223, -12.169], [-1.377, 4.887, -11.77], [0.156, 2.889, -11.878], [1.509, 5.094, -11.703], [-3.867, 3.98, -11.066], [-2.674, 8.377, -11.827], [-4.267, 10.183, -10.705], [-5.818, 4.267, -9.599], [-5.463, 6.944, -10.0], [1.462, 6.945, -9.904], [-0.622, 5.794, -9.572], [-3.049, 6.333, -9.922], [-2.455, 8.002, -8.283], [-5.93, 8.458, -8.077], [-2.021, 2.818, -8.021], [0.024, 4.114, -7.944], [-4.04, 10.007, -8.103], [-3.784, 4.594, -8.219], [-4.015, 5.667, -6.022], [-2.007, 7.089, -6.022], [4.015, 5.667, -6.022], [-6.022, 7.089, -6.022], [0.0, 5.667, -6.022], [-2.007, 1.422, -6.022], [-2.007, 8.5, -4.015], [2.007, 2.833, -4.015], [-2.007, 2.833, -4.015], [-4.015, 4.245, -4.015], [-4.015, 9.911, -4.015], [0.0, 4.245, -4.015], [-4.015, 5.667, -2.007], [-2.007, 7.089, -2.007], [4.015, 5.667, -2.007], [-6.022, 7.089, -2.007], [0.0, 5.667, -2.007], [-2.007, 1.422, -2.007], [-2.007, 8.5, 0.0], [-6.022, 8.5, 0.0], [-2.007, 2.833, 0.0], [-4.015, 4.245, 0.0], [-4.015, 9.911, 0.0], [0.0, 4.245, 0.0], [-4.015, 5.667, 2.007], [-2.007, 7.089, 2.007], [4.015, 5.667, 2.007], [-6.022, 7.089, 2.007], [0.0, 5.667, 2.007], [-2.007, 1.422, 2.007], [-2.007, 8.5, 4.015], [-6.022, 8.5, 4.015], [-2.007, 2.833, 4.015], [-4.015, 4.245, 4.015], [-4.015, 9.911, 4.015], [0.0, 4.245, 4.015], [-4.015, 5.667, 6.022], [-2.007, 7.089, 6.022], [4.015, 5.667, 6.022], [-6.022, 7.089, 6.022], [0.0, 5.667, 6.022], [-2.007, 1.422, 6.022], [-4.043, 4.171, 7.969], [-4.013, 9.913, 8.223], [-0.013, 4.355, 8.023], [-1.951, 2.902, 7.923], [-6.246, 8.326, 8.164], [-2.052, 8.385, 8.248], [-6.985, 6.183, 9.372], [-3.883, 5.871, 9.672], [-1.107, 1.516, 9.812], [-0.727, 5.432, 10.182], [-4.949, 8.141, 10.195], [-2.16, 7.434, 10.49], [-5.773, 6.055, 11.573], [-1.052, 3.264, 11.51], [1.327, 3.839, 11.361], [1.43, 6.339, 11.512], [-0.153, 8.292, 11.679], [-3.196, 4.883, 11.918], [-3.26, 9.72, 11.871], [3.45, 5.763, 13.072], [-1.06, 4.792, 13.568], [-5.557, 8.207, 13.069], [-4.103, 6.361, 13.646], [-1.796, 7.192, 13.399], [-2.818, 2.609, 13.801], [-0.071, 2.272, 14.03], [1.401, 4.846, 14.114], [-2.436, 9.509, 14.149], [-5.15, 5.34, 15.566], [-4.029, 10.892, 15.454], [-1.303, 3.947, 15.871], [-0.216, 6.556, 15.538], [-4.006, 8.077, 15.515], [1.534, 2.933, 15.821], [2.25, 6.996, 15.865], [-2.652, 6.086, 16.248], [-3.802, 3.359, 16.027], [-1.466, 5.318, 18.289], [-2.236, 2.768, 18.138], [1.055, 5.882, 17.919], [-3.341, 7.495, 18.177], [-4.076, 4.878, 18.17], [-0.798, 7.915, 18.002], [-5.137, 9.518, 17.775], [-5.859, 6.951, 17.723], [-2.575, 10.02, 17.731], [0.33, 3.306, 17.985], [-0.377, 0.724, 17.862], [-2.791, 5.857, 20.7], [-3.497, 3.296, 20.636], [-0.223, 6.406, 20.495], [-4.623, 7.905, 20.661], [-5.337, 5.331, 20.664], [-2.066, 8.449, 20.466], [1.62, 4.283, 20.328], [0.897, 1.704, 20.246], [-3.844, 10.457, 20.266], [-0.926, 3.805, 20.749], [2.34, 6.906, 20.374]]}}, {"contact_face": "(111)", "contact_strains_percent": [6.9, -5.0], "area_angstrom2": 68.3, "formula": "Al22As39Ga20Pt57", "electron_barrier_eV": 1.11, "hole_barrier_eV": 0.63, "interface_energy_J_per_m2": null, "rough_electron_barriers_at_the_semiconductors_upper_and_lower_faces_from_the_field_in_its_middle_eV": [1.06, 1.16], "k_mesh": [6, 2, 1], "largest_force_eV_per_angstrom": 0.1, "relaxation_settled": true, "thickest_mixed_layer_angstrom": 4.8, "contact_atoms": 57, "contact_atoms_over_3.6_angstrom_from_the_semiconductors": 16, "structure_from_the_learned_potential": {"lattice_angstrom": [[0.0, 5.667, 0.0], [-12.044, 0.0, 0.0], [2.459, -0.006, 39.557]], "species": ["Pt", "Pt", "Pt", "Pt", "Pt", "Pt", "Pt", "Pt", "Pt", "Pt", "Ga", "Al", "Al", "Al", "Pt", "Pt", "Pt", "Pt", "Pt", "Pt", "Pt", "As", "Pt", "Pt", "As", "As", "As", "As", "As", "Ga", "Ga", "Ga", "Al", "Al", "Al", "As", "As", "As", "Ga", "As", "Ga", "As", "Ga", "As", "Al", "Al", "Al", "As", "As", "As", "Ga", "As", "Ga", "As", "Ga", "As", "Al", "Al", "Al", "As", "As", "As", "Ga", "As", "Ga", "As", "Ga", "As", "Al", "Al", "Al", "As", "As", "As", "Ga", "As", "Ga", "As", "Ga", "As", "As", "As", "As", "Al", "Al", "Al", "Ga", "Ga", "Ga", "As", "As", "As", "As", "As", "As", "Pt", "Pt", "Pt", "Pt", "Pt", "Pt", "Ga", "Pt", "Pt", "Pt", "Al", "Al", "Pt", "Pt", "Pt", "Pt", "Pt", "Pt", "Pt", "Pt", "Pt", "Al", "Al", "Pt", "Pt", "Pt", "Pt", "Pt", "Pt", "Pt", "Pt", "Pt", "Pt", "Pt", "Pt", "Pt", "Pt", "Pt", "Pt", "Pt", "Pt", "Pt", "Pt"], "cartesian_positions_angstrom": [[-7.013, 1.668, -16.271], [-4.359, 4.422, -16.635], [-11.698, 4.468, -16.41], [-2.0, 5.82, -16.483], [-7.014, 4.48, -16.304], [-1.985, 3.034, -16.457], [-11.726, 1.636, -16.346], [-9.408, 3.071, -16.258], [-9.365, 0.254, -16.292], [-4.334, 1.537, -16.466], [-5.324, 3.025, -14.668], [-7.007, 0.193, -14.331], [-10.256, 1.651, -14.23], [-2.625, 1.581, -14.44], [-7.843, 3.174, -14.067], [-0.588, 5.809, -14.12], [-3.035, 4.187, -14.13], [-10.046, 4.834, -13.948], [-0.483, 2.927, -13.907], [-4.724, 0.6, -13.442], [-8.305, 0.808, -12.452], [-11.95, 4.526, -12.2], [-6.06, 2.548, -12.125], [-10.108, 2.937, -12.046], [-4.257, 4.29, -12.039], [-7.962, 4.092, -11.773], [-2.037, 1.585, -10.306], [-10.117, 1.476, -10.071], [-5.87, 1.435, -9.974], [-0.15, 5.779, -9.951], [-3.848, 5.679, -9.931], [-7.989, 5.895, -9.834], [-2.006, 2.721, -8.119], [-10.07, 2.86, -8.03], [-5.992, 2.877, -8.001], [-0.04, 4.232, -8.042], [-8.039, 4.236, -8.027], [-3.964, 4.208, -7.988], [-8.029, 0.0, -6.022], [-10.037, 1.422, -6.022], [-4.015, 0.0, -6.022], [-6.022, 1.422, -6.022], [0.0, 0.0, -6.022], [-2.007, 1.422, -6.022], [-10.037, 2.833, -4.015], [-6.022, 2.833, -4.015], [-2.007, 2.833, -4.015], [-8.029, 4.245, -4.015], [-4.015, 4.245, -4.015], [0.0, 4.245, -4.015], [-8.029, 0.0, -2.007], [-10.037, 1.422, -2.007], [-4.015, 0.0, -2.007], [-6.022, 1.422, -2.007], [0.0, 0.0, -2.007], [-2.007, 1.422, -2.007], [-10.037, 2.833, 0.0], [-6.022, 2.833, 0.0], [-2.007, 2.833, 0.0], [-8.029, 4.245, 0.0], [-4.015, 4.245, 0.0], [0.0, 4.245, 0.0], [-8.029, 0.0, 2.007], [-10.037, 1.422, 2.007], [-4.015, 0.0, 2.007], [-6.022, 1.422, 2.007], [0.0, 0.0, 2.007], [-2.007, 1.422, 2.007], [-10.037, 2.833, 4.015], [-6.022, 2.833, 4.015], [-2.007, 2.833, 4.015], [-8.029, 4.245, 4.015], [-4.015, 4.245, 4.015], [0.0, 4.245, 4.015], [-8.029, 0.0, 6.022], [-10.037, 1.422, 6.022], [-4.015, 0.0, 6.022], [-6.022, 1.422, 6.022], [0.0, 0.0, 6.022], [-2.007, 1.422, 6.022], [-8.03, 4.206, 7.999], [-0.014, 4.251, 8.052], [-4.004, 4.24, 8.026], [-10.061, 2.818, 8.037], [-1.998, 2.824, 8.063], [-6.01, 2.828, 8.029], [-4.005, 5.793, 9.919], [-0.059, 5.728, 10.036], [-8.0, 5.715, 9.908], [-10.043, 1.389, 10.039], [-6.016, 1.485, 10.085], [-2.024, 1.54, 10.185], [-0.054, 4.196, 12.04], [-7.934, 4.197, 11.954], [-3.911, 4.499, 12.049], [-10.062, 2.821, 11.948], [-5.824, 2.894, 12.05], [-2.068, 2.846, 12.3], [-3.427, 0.707, 13.737], [-1.197, 4.633, 14.316], [-8.017, 2.702, 13.884], [-10.307, 1.259, 13.917], [-8.03, 5.589, 13.937], [-5.395, 4.481, 14.132], [-10.547, 4.37, 14.013], [-5.81, 1.454, 14.199], [-3.212, 3.131, 14.532], [-0.74, 1.742, 14.451], [-11.398, 5.801, 16.146], [-6.557, 3.002, 16.21], [-4.121, 1.681, 16.332], [-9.016, 1.558, 16.148], [-6.476, 0.164, 16.284], [-3.986, 4.61, 16.426], [-1.76, 3.065, 16.704], [-8.951, 4.361, 16.245], [-1.844, 0.336, 16.678], [-11.267, 3.059, 16.239], [-9.774, 2.986, 18.447], [-9.756, 5.851, 18.46], [-0.07, 4.407, 18.395], [-0.096, 1.584, 18.341], [-2.718, 4.514, 18.853], [-5.084, 3.054, 18.612], [-2.742, 1.625, 18.867], [-5.11, 0.225, 18.687], [-7.435, 4.427, 18.561], [-7.424, 1.615, 18.536], [-10.654, 4.436, 20.737], [-10.669, 1.612, 20.737], [-0.972, 5.846, 20.693], [-0.969, 2.984, 20.638], [-3.63, 0.23, 21.097], [-6.015, 4.455, 20.912], [-3.618, 3.065, 21.07], [-6.014, 1.631, 20.939], [-8.346, 5.881, 20.846], [-8.333, 3.03, 20.909]]}, "structure_relaxed_in_r2scan": {"lattice_angstrom": [[0.0, 5.667, 0.0], [-12.044, 0.0, 0.0], [2.627, -0.027, 39.459]], "species": ["Pt", "Pt", "Pt", "Pt", "Pt", "Pt", "Pt", "Pt", "Pt", "Pt", "Ga", "Al", "Al", "Al", "Pt", "Pt", "Pt", "Pt", "Pt", "Pt", "Pt", "As", "Pt", "Pt", "As", "As", "As", "As", "As", "Ga", "Ga", "Ga", "Al", "Al", "Al", "As", "As", "As", "Ga", "As", "Ga", "As", "Ga", "As", "Al", "Al", "Al", "As", "As", "As", "Ga", "As", "Ga", "As", "Ga", "As", "Al", "Al", "Al", "As", "As", "As", "Ga", "As", "Ga", "As", "Ga", "As", "Al", "Al", "Al", "As", "As", "As", "Ga", "As", "Ga", "As", "Ga", "As", "As", "As", "As", "Al", "Al", "Al", "Ga", "Ga", "Ga", "As", "As", "As", "As", "As", "As", "Pt", "Pt", "Pt", "Pt", "Pt", "Pt", "Ga", "Pt", "Pt", "Pt", "Al", "Al", "Pt", "Pt", "Pt", "Pt", "Pt", "Pt", "Pt", "Pt", "Pt", "Al", "Al", "Pt", "Pt", "Pt", "Pt", "Pt", "Pt", "Pt", "Pt", "Pt", "Pt", "Pt", "Pt", "Pt", "Pt", "Pt", "Pt", "Pt", "Pt", "Pt", "Pt"], "cartesian_positions_angstrom": [[-6.999, 1.663, -16.255], [-4.339, 4.418, -16.66], [-11.682, 4.476, -16.414], [-1.996, 5.818, -16.489], [-6.99, 4.476, -16.23], [-1.969, 3.025, -16.471], [-11.697, 1.626, -16.377], [-9.41, 3.072, -16.247], [-9.331, 0.239, -16.242], [-4.305, 1.525, -16.399], [-5.308, 3.039, -14.666], [-7.074, 0.238, -14.286], [-10.25, 1.639, -14.216], [-2.597, 1.628, -14.437], [-7.849, 3.085, -14.085], [-0.58, 5.838, -14.178], [-3.031, 4.185, -14.148], [-10.094, 4.78, -13.945], [-0.424, 2.959, -13.991], [-4.719, 0.57, -13.539], [-8.385, 0.802, -12.414], [-11.992, 4.555, -12.226], [-6.082, 2.53, -12.135], [-10.175, 2.94, -11.98], [-4.319, 4.321, -12.077], [-8.019, 4.071, -11.805], [-2.027, 1.599, -10.312], [-10.114, 1.447, -10.051], [-5.848, 1.431, -9.962], [-0.149, 5.792, -9.933], [-3.837, 5.682, -9.946], [-7.963, 5.897, -9.842], [-2.005, 2.715, -8.116], [-10.058, 2.864, -8.033], [-5.97, 2.877, -8.005], [-0.041, 4.233, -8.04], [-8.021, 4.244, -8.029], [-3.95, 4.223, -7.992], [-8.029, 0.0, -6.022], [-10.037, 1.422, -6.022], [-4.015, 0.0, -6.022], [-6.022, 1.422, -6.022], [0.0, 0.0, -6.022], [-2.007, 1.422, -6.022], [-10.037, 2.833, -4.015], [-6.022, 2.833, -4.015], [-2.007, 2.833, -4.015], [-8.029, 4.245, -4.015], [-4.015, 4.245, -4.015], [0.0, 4.245, -4.015], [-8.029, 0.0, -2.007], [-10.037, 1.422, -2.007], [-4.015, 0.0, -2.007], [-6.022, 1.422, -2.007], [0.0, 0.0, -2.007], [-2.007, 1.422, -2.007], [-10.037, 2.833, 0.0], [-6.022, 2.833, 0.0], [-2.007, 2.833, 0.0], [-8.029, 4.245, 0.0], [-4.015, 4.245, 0.0], [0.0, 4.245, 0.0], [-8.029, 0.0, 2.007], [-10.037, 1.422, 2.007], [-4.015, 0.0, 2.007], [-6.022, 1.422, 2.007], [0.0, 0.0, 2.007], [-2.007, 1.422, 2.007], [-10.037, 2.833, 4.015], [-6.022, 2.833, 4.015], [-2.007, 2.833, 4.015], [-8.029, 4.245, 4.015], [-4.015, 4.245, 4.015], [0.0, 4.245, 4.015], [-8.029, 0.0, 6.022], [-10.037, 1.422, 6.022], [-4.015, 0.0, 6.022], [-6.022, 1.422, 6.022], [0.0, 0.0, 6.022], [-2.007, 1.422, 6.022], [-8.028, 4.219, 7.997], [-0.017, 4.266, 8.054], [-4.002, 4.257, 8.039], [-10.06, 2.833, 8.031], [-1.999, 2.827, 8.068], [-6.008, 2.835, 8.036], [-4.011, 5.801, 9.948], [-0.066, 5.727, 10.053], [-8.006, 5.73, 9.906], [-10.05, 1.387, 10.01], [-6.026, 1.494, 10.093], [-2.029, 1.552, 10.196], [-0.048, 4.152, 12.037], [-7.951, 4.217, 11.979], [-3.94, 4.497, 12.077], [-10.046, 2.834, 11.914], [-5.848, 2.934, 12.042], [-2.085, 2.865, 12.315], [-3.464, 0.694, 13.769], [-1.267, 4.675, 14.332], [-8.056, 2.753, 13.955], [-10.3, 1.261, 13.912], [-8.079, 5.621, 13.944], [-5.466, 4.47, 14.186], [-10.595, 4.324, 14.024], [-5.868, 1.472, 14.222], [-3.245, 3.115, 14.555], [-0.71, 1.79, 14.429], [-11.418, 5.819, 16.112], [-6.58, 3.005, 16.267], [-4.165, 1.65, 16.341], [-9.014, 1.533, 16.175], [-6.516, 0.163, 16.319], [-4.055, 4.586, 16.462], [-1.821, 3.04, 16.703], [-8.992, 4.36, 16.245], [-1.882, 0.3, 16.666], [-11.292, 3.023, 16.227], [-9.813, 2.979, 18.4], [-9.782, 5.838, 18.421], [-0.091, 4.413, 18.322], [-0.126, 1.578, 18.313], [-2.739, 4.484, 18.852], [-5.096, 3.036, 18.618], [-2.765, 1.569, 18.857], [-5.132, 0.209, 18.701], [-7.465, 4.412, 18.572], [-7.45, 1.61, 18.546], [-10.586, 4.426, 20.653], [-10.593, 1.6, 20.657], [-0.9, 5.892, 20.632], [-0.893, 3.008, 20.557], [-3.558, 0.184, 21.076], [-5.914, 4.434, 20.901], [-3.545, 3.026, 21.019], [-5.922, 1.623, 20.913], [-8.255, 5.862, 20.795], [-8.251, 3.016, 20.84]]}}, {"contact_face": "(100)", "contact_strains_percent": [1.7, -3.9], "area_angstrom2": 45.5, "formula": "Al16As24Ga12Pt39", "electron_barrier_eV": 0.98, "hole_barrier_eV": 0.76, "interface_energy_J_per_m2": null, "rough_electron_barriers_at_the_semiconductors_upper_and_lower_faces_from_the_field_in_its_middle_eV": [1.05, 0.91], "depth_of_the_deepest_atom_whose_bonding_differs_from_the_bulks_angstrom": 4.0, "k_mesh": [6, 4, 1], "largest_force_eV_per_angstrom": 0.063, "relaxation_settled": true, "thickest_mixed_layer_angstrom": 4.6, "contact_atoms": 39, "contact_atoms_over_3.6_angstrom_from_the_semiconductors": 12, "structure_from_the_learned_potential": {"lattice_angstrom": [[0.0, 5.667, 0.0], [-8.029, 0.0, 0.0], [-1.092, 2.053, 38.182]], "species": ["Al", "Pt", "Pt", "Pt", "Pt", "Al", "Pt", "Al", "Al", "Pt", "Pt", "Pt", "Pt", "As", "Pt", "As", "As", "As", "Ga", "Ga", "Al", "Al", "As", "As", "Ga", "As", "Ga", "As", "Al", "Al", "As", "As", "Ga", "As", "Ga", "As", "Al", "Al", "As", "As", "Ga", "As", "Ga", "As", "Al", "Al", "As", "As", "Ga", "As", "Ga", "As", "As", "As", "Al", "Al", "Ga", "Ga", "As", "Pt", "Pt", "Pt", "Pt", "Pt", "Al", "Al", "As", "Pt", "Pt", "Pt", "Pt", "Pt", "Pt", "Pt", "Pt", "Pt", "Pt", "Pt", "Pt", "Pt", "Pt", "Pt", "Pt", "Pt", "Pt", "Pt", "Pt", "Pt", "Pt", "Pt", "Pt"], "cartesian_positions_angstrom": [[-4.559, 2.862, -16.324], [-7.212, 5.978, -16.155], [-1.89, 6.012, -16.12], [-1.969, 3.218, -16.001], [-4.559, 5.569, -15.946], [-0.358, 1.949, -14.621], [-5.864, 1.946, -14.386], [-6.203, 4.333, -14.496], [-3.078, 4.573, -14.199], [-0.534, 4.96, -14.014], [-2.866, 1.657, -13.884], [-4.936, 5.66, -12.781], [-5.353, 3.155, -11.754], [-7.264, 4.662, -12.032], [-2.287, 5.166, -11.882], [-2.916, 2.83, -11.804], [-5.886, 1.547, -10.028], [-2.132, 1.326, -9.996], [-4.281, 5.312, -10.238], [-7.957, 5.886, -10.009], [-2.011, 2.853, -8.019], [-6.003, 2.865, -7.98], [0.004, 4.286, -8.089], [-4.012, 4.237, -8.021], [-4.015, 0.0, -6.022], [-6.022, 1.422, -6.022], [0.0, 0.0, -6.022], [-2.007, 1.422, -6.022], [-6.022, 2.833, -4.015], [-2.007, 2.833, -4.015], [-4.015, 4.245, -4.015], [0.0, 4.245, -4.015], [-4.015, 0.0, -2.007], [-6.022, 1.422, -2.007], [0.0, 0.0, -2.007], [-2.007, 1.422, -2.007], [-6.022, 2.833, 0.0], [-2.007, 2.833, 0.0], [-4.015, 4.245, 0.0], [0.0, 4.245, 0.0], [-4.015, 0.0, 2.007], [-6.022, 1.422, 2.007], [0.0, 0.0, 2.007], [-2.007, 1.422, 2.007], [-6.022, 2.833, 4.015], [-2.007, 2.833, 4.015], [-4.015, 4.245, 4.015], [0.0, 4.245, 4.015], [-4.015, 0.0, 6.022], [-6.022, 1.422, 6.022], [0.0, 0.0, 6.022], [-2.007, 1.422, 6.022], [-3.956, 4.164, 7.962], [-0.082, 4.177, 7.937], [-6.073, 2.816, 8.049], [-1.995, 2.581, 8.229], [-3.268, 5.289, 10.049], [-0.152, 5.375, 10.06], [-5.466, 1.567, 10.096], [-3.064, 2.026, 10.435], [-0.377, 2.233, 10.258], [-5.696, 4.14, 10.4], [-1.734, 4.217, 11.701], [-6.757, 0.695, 11.937], [-1.517, 1.039, 12.232], [-7.197, 3.595, 12.29], [-4.308, 3.798, 12.515], [-5.652, 2.282, 13.968], [-0.286, 5.139, 13.949], [-2.964, 5.257, 13.99], [-2.948, 2.302, 13.858], [-0.29, 2.289, 14.031], [-5.648, 5.157, 14.081], [-1.64, 0.894, 16.049], [-7.002, 0.872, 16.068], [-4.299, 0.912, 16.048], [-1.628, 3.741, 16.012], [-6.99, 3.714, 16.123], [-4.314, 3.733, 16.039], [-0.302, 5.139, 18.118], [-5.651, 5.113, 18.099], [-2.968, 5.157, 18.068], [-0.312, 2.285, 18.077], [-5.646, 2.276, 18.068], [-2.971, 2.329, 18.003], [-6.981, 3.658, 20.106], [-4.309, 3.71, 20.1], [-1.619, 3.797, 20.068], [-7.004, 0.76, 20.149], [-4.322, 0.882, 20.043], [-1.625, 0.898, 20.144]]}, "structure_relaxed_in_r2scan": {"lattice_angstrom": [[0.0, 5.667, 0.0], [-8.029, 0.0, 0.0], [-1.11, 2.052, 38.1]], "species": ["Al", "Pt", "Pt", "Pt", "Pt", "Al", "Pt", "Al", "Al", "Pt", "Pt", "Pt", "Pt", "As", "Pt", "As", "As", "As", "Ga", "Ga", "Al", "Al", "As", "As", "Ga", "As", "Ga", "As", "Al", "Al", "As", "As", "Ga", "As", "Ga", "As", "Al", "Al", "As", "As", "Ga", "As", "Ga", "As", "Al", "Al", "As", "As", "Ga", "As", "Ga", "As", "As", "As", "Al", "Al", "Ga", "Ga", "As", "Pt", "Pt", "Pt", "Pt", "Pt", "Al", "Al", "As", "Pt", "Pt", "Pt", "Pt", "Pt", "Pt", "Pt", "Pt", "Pt", "Pt", "Pt", "Pt", "Pt", "Pt", "Pt", "Pt", "Pt", "Pt", "Pt", "Pt", "Pt", "Pt", "Pt", "Pt"], "cartesian_positions_angstrom": [[-4.542, 2.91, -16.315], [-7.177, 6.06, -16.168], [-1.862, 6.015, -16.129], [-1.915, 3.207, -15.989], [-4.526, 5.598, -15.931], [-0.342, 1.936, -14.569], [-5.811, 1.972, -14.36], [-6.239, 4.336, -14.574], [-3.095, 4.489, -14.234], [-0.549, 4.951, -14.043], [-2.915, 1.611, -13.91], [-4.986, 5.593, -12.781], [-5.438, 3.128, -11.717], [-7.282, 4.647, -12.057], [-2.358, 5.108, -11.967], [-3.024, 2.779, -11.797], [-5.907, 1.511, -9.999], [-2.16, 1.32, -9.982], [-4.221, 5.352, -10.21], [-7.977, 5.88, -10.045], [-1.993, 2.847, -8.013], [-6.0, 2.873, -7.986], [0.007, 4.299, -8.098], [-3.998, 4.238, -8.02], [-4.015, 0.0, -6.022], [-6.022, 1.422, -6.022], [0.0, 0.0, -6.022], [-2.007, 1.422, -6.022], [-6.022, 2.833, -4.015], [-2.007, 2.833, -4.015], [-4.015, 4.245, -4.015], [0.0, 4.245, -4.015], [-4.015, 0.0, -2.007], [-6.022, 1.422, -2.007], [0.0, 0.0, -2.007], [-2.007, 1.422, -2.007], [-6.022, 2.833, 0.0], [-2.007, 2.833, 0.0], [-4.015, 4.245, 0.0], [0.0, 4.245, 0.0], [-4.015, 0.0, 2.007], [-6.022, 1.422, 2.007], [0.0, 0.0, 2.007], [-2.007, 1.422, 2.007], [-6.022, 2.833, 4.015], [-2.007, 2.833, 4.015], [-4.015, 4.245, 4.015], [0.0, 4.245, 4.015], [-4.015, 0.0, 6.022], [-6.022, 1.422, 6.022], [0.0, 0.0, 6.022], [-2.007, 1.422, 6.022], [-3.937, 4.161, 7.951], [-0.078, 4.163, 7.929], [-6.04, 2.85, 8.025], [-1.978, 2.564, 8.246], [-3.307, 5.238, 10.058], [-0.152, 5.281, 10.099], [-5.513, 1.602, 10.071], [-3.098, 1.97, 10.4], [-0.438, 2.135, 10.34], [-5.736, 4.084, 10.494], [-1.784, 4.186, 11.738], [-6.724, 0.631, 11.942], [-1.545, 0.999, 12.299], [-7.231, 3.567, 12.353], [-4.305, 3.813, 12.609], [-5.651, 2.242, 13.971], [-0.287, 5.15, 13.956], [-2.961, 5.281, 14.074], [-2.946, 2.294, 13.918], [-0.306, 2.303, 14.09], [-5.644, 5.163, 14.153], [-1.635, 0.932, 16.092], [-7.011, 0.883, 16.07], [-4.311, 0.93, 16.126], [-1.63, 3.778, 16.039], [-6.995, 3.707, 16.132], [-4.308, 3.714, 16.059], [-0.31, 5.182, 18.08], [-5.659, 5.103, 18.048], [-2.976, 5.175, 18.036], [-0.308, 2.313, 18.059], [-5.649, 2.276, 18.054], [-2.972, 2.37, 18.018], [-6.978, 3.703, 19.991], [-4.326, 3.722, 20.078], [-1.639, 3.827, 19.991], [-7.006, 0.781, 20.111], [-4.323, 0.88, 19.967], [-1.622, 0.916, 20.064]]}}], "notes_on_the_results": {"why_null": "Values of interface_energy_J_per_m2 and interface_energy_with_no_reservoir_J_per_m2 that aren't known to be sound are left out.", "notes": ["in all of its cells the two crystals have mixed, so the interface isn't abrupt: the barrier there is that of the mixed layer found, and not of the contact's own crystal and face, and the interface energy includes the heat of that reaction, as far as this thin cell and short search let it go", "the search could add or remove atoms at the chemical potentials given, as if from a reservoir"]}, "run_times": ["structure search with the learned potential PET-MAD, 7 runs (87 to 192 atoms): 499 to 867 s each on 16 vCPUs (AMD EPYC, Intel Xeon).", "r²SCAN relaxation in our DFT code, 3 runs (91 to 142 atoms): 113 to 246 s each on 16 vCPUs (AMD EPYC).", "r²SCAN single point in our DFT code (142 atoms): 1,689 s on 16 vCPUs (Intel Xeon).", "r²SCAN single point in our DFT code, 2 runs (91 to 138 atoms): 213 to 244 s each on 16 vCPUs (Intel Xeon)."]}